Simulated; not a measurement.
{"what": "the F 1s, Si 2p and C 1s XPS lines at a defect", "defect": "a dangling bond on Si, backed by three C", "passivant": "F", "place": "0.8 Å into the 4H-SiC from interface 1, 4H-SiC(11-20) under SiO₂", "stack": "SiO₂ on 4H-SiC(11-20)", "series": ["XPS lines: F on the dangling bonds in a stack of SiO₂ on 4H-SiC(11-20)"], "model": "The clean cell has 247 atoms and is 10.7 × 10.1 Å in the plane. It repeats 15 Å of 4H-SiC and 11 Å of amorphous SiO₂, with no vacuum. In the plane the 4H-SiC has r²SCAN's lattice constant (a = 3.078 Å). The film is one small, fully bonded network of about 2.2 g/cm³, which stands in for the glass. Interface 1 has seven Si–O, four C–Si and three C–O bonds to the film. Interface 2 has seven Si–O, five C–Si and two C–O bonds to the film. The cell is one of 48 networks that were annealed by switching bonds under a model of springs, with four H atoms on chosen sorts of site. The learned potential PET-MAD relaxed the lowest, and r²SCAN chose among eight for a low energy, a clean gap, a small field in the channel and a usual density. The cell was aged until 47 anneals and pushes with PET-MAD proposed nothing that r²SCAN put 0.01 eV lower. r²SCAN then relaxed its atoms and its period. A real interface has many local structures, and this is only one.", "method": "XPS binding energies by ΔSCF in VASP 6.6.1, with plane waves to 420 eV and PAW potentials, in the screened hybrid HSE06, the meta-GGA r²SCAN and the GGA PBEsol, each self-consistent. A binding energy is the total energy with one core electron taken from one atom, less the ground state's, with the atoms held. The valence electrons relax about the hole. The hole is spherical and has no spin, and the other core electrons are frozen, so there are no multiplets, spin–orbit splittings, satellites or widths. The structures were relaxed beforehand in our DFT code's HSE06. The runs have the one k-point (¼, ¼, ¼). The electron leaves the cell, and the hole's periodic images are removed by this study's own solution of Komsa and Pasquarello's model, with the layers' calculated optical permittivities. That leaves a lone hole at its nearest interface, with the thick layer on each side going on for ever, and with any layer of under 8.5 Å between them as it is. No layer has free carriers. The defect has the lowest form that a search found near its site, from starts that were built by rule or proposed by learned potentials. It's named as it was built, and its bonds show what it became. Only a few of the added and near atoms have a hole. Most near ones were picked for a bond to an added atom or for the largest change of their potential in our DFT code, so they aren't typical. Each charge has the spin that a search for lower electronic states found in our DFT code, and keeps it with the hole. Of the charges that stayed at the defect, those given are up to three that HSE06 has lowest as the Fermi level crosses the gap of 4H-SiC, with the one at its top, and the neutral one of a bare O vacancy. None under −4 was tried, and those over +4 only for some impurities and added protons. The defect's own images are removed by that model too, with static permittivities, and its cell is lined up with the clean stack at the far atoms. The PAW files are C, F, H, O and Si_GW. VASP's warning from BRMIX comes once, as a charged cell's run starts from neutral atoms' densities, and is harmless there. Where mixing didn't settle, a run went on by direct minimisation, and any error from FEXCP is that first try's.", "known_errors": "Against measurements, this study's HSE06 values (r²SCAN's at metals) were off on average by 0.32 eV (28.4%) in 55 shifts of atoms at interfaces or defects (with the right sign in 50 of the 51 of 0.3 eV or more), 0.33 eV (12.1%) in 16 shifts between layers (with the right sign in 16 of the 16 of 0.3 eV or more) and 0.42 eV (42% of a typical shift of 1 eV) in 38 lines counted from another element's or from a metal's Fermi level. Our marks are 25% with nine right signs in ten for each of the first two groups, and 0.5 eV for the third. By those, the first misses. Without GeO₂'s values, whose miss led us to change Ge's PAW file, the first group was 0.29 eV (26.6%) off, and the first misses. 49 more measured values have no calculated one. A measured peak's assignment to a bonding is itself often inferred, and some were measured on another shell, as Ga's and Ge's 3d. Of the shifts in the first two groups, Si's 36 were 0.20 eV (10.8%) off. As a test of the frozen core, HSE06's shifts between gas molecules were set against all-electron ΔSCF in PySCF: F 1s was, on average over 9 shifts, 0.05 eV (3%) off, mostly too large; Si 2p was, on average over 5 shifts, 0.26 eV (12%) too large; C 1s was, on average over 6 shifts, 0.09 eV (2%) off, mostly too large. In r²SCAN, a cell of twice the area moved six shifts in three clean stacks by up to 0.04 eV (4% of a shift of 1 eV), and a 4 × 4 mesh of k-points by up to 0.01. A shift between two layers includes this model's interface dipole. Its error can only be judged from the band offsets, which have the functional's own error too. Over this study's defects the size checks average 0.02, 0.03 and 0.07 eV at charges 0, ±1 and ±2 (about 9, 3 and 6% of the initial-state changes), though far-reaching forms have none. At ±3 and ±4, where few have one, the correction for the defect's images averages 0.4 eV (25%). No higher charge has one, so those are the least sure. ", "notes": ["With the defect in charge +2, 4 bonds beyond the defect's own atoms have formed or broken, so the changes include a rearrangement of the stack.", "With the defect in charge +1, some of its carriers may lie in one of the stack's own traps, and not on the defect; 4 bonds beyond the defect's own atoms have formed or broken, so the changes include a rearrangement of the stack.", "An unpaired electron splits the lines of the atoms that it lies on, and the values are of the mean.", "No value is given where a run didn't converge or gave no result. That is so in HSE06 for F248 in charge +2 and Si149 in charge +2.", "No value is given where the hole pulls an empty level under the filled ones, and draws electrons into it, which sudden photoemission need not do. That is so in r²SCAN and PBEsol for F248 in charge +2, Si149 in charge +2, C156 in charge +2 and C156 in charge +1.", "No value is given where it wasn't run, as r²SCAN's hole had drawn electrons into an empty level. That is so in HSE06 for C156 in charge +2 and C156 in charge +1.", "No value is given where the far atoms' levels don't move as a lone hole would move them, so that its images can't be removed. That is so in PBEsol for Si149 in charge +1."], "conventions": "A shift is positive where the binding energy is higher, and counts from a layer's mean line in the clean stack: Si 2p and C 1s from that of the 4H-SiC. A mean line is that of the layer's regular inner atoms, with their mean initial state and the mean screening of up to three of them. A shift's initial-state part is that of the core's Kohn–Sham level in the ground state, and its final-state part is the rest, which comes from how the hole is screened. Each binding energy is calculated as a difference from the same line in a gas, and put on an absolute scale by the measured F 1s at 694.23 eV in HF (as given in Huang, J. Chem. Theory Comput., 20, 7990, 2024), Si 2p at 107.3 eV in SiH₄ (as given in Ozaki, arXiv:1607.05544, 2016) and C 1s at 290.91 eV in CH₄ (as given in Huang, J. Chem. Theory Comput., 20, 7990, 2024). A shift uses no measured value. The valence edge of 4H-SiC is its bulk's, at the layer's middle in the clean stack, in each functional's own bands, and a crystal's includes spin–orbit coupling. Its distance from this cell's last filled level is our DFT code's, with r²SCAN's for PBEsol. A measurement from the Fermi level is higher by that level's height over the edge. An IAO charge is an atom's charge in our DFT code's intrinsic atomic orbitals, in HSE06, without the hole. Atoms keep their numbers in the clean stack. A depth counts from the plane that divides two layers, which an interface's own atoms can lie on either side of. Both interfaces are 4H-SiC(11-20) under SiO₂. Added atoms follow the last. A change is an atom's binding energy with the defect, less its own in the clean stack. Places in Å count from the defect's centre, with z across the layers.", "mean_lines_of_the_clean_stack": [{"line": "Si 2p", "layer": "4H-SiC", "inner_atoms": 48, "of_which_a_hole_counts_in_the_mean": 1, "shift_eV": "the zero", "Si 2p binding energy from the valence edge of 4H-SiC, eV": {"HSE06": 99.23, "r²SCAN": 99.61, "PBEsol": 99.81}, "standard_deviation_of_their_initial_state_shifts_in_PBEsol_eV": 0.04, "slope_of_the_layer's_initial_state_shifts_along_z_in_PBEsol_eV_per_nm": -0.04, "part of the line that is screening by the other layers, in the continuum model, eV": 0.04}, {"line": "C 1s", "layer": "4H-SiC", "inner_atoms": 48, "of_which_a_hole_counts_in_the_mean": 1, "shift_eV": "the zero", "C 1s binding energy from the valence edge of 4H-SiC, eV": {"HSE06": 281.5, "r²SCAN": 281.83, "PBEsol": 282.27}, "standard_deviation_of_their_initial_state_shifts_in_PBEsol_eV": 0.05, "slope_of_the_layer's_initial_state_shifts_along_z_in_PBEsol_eV_per_nm": -0.04, "part of the line that is screening by the other layers, in the continuum model, eV": 0.04}, {"line": "Si 2p", "layer": "amorphous SiO₂", "inner_atoms": 14, "of_which_a_hole_counts_in_the_mean": 3, "shift_eV": {"HSE06": 2.46, "r²SCAN": 2.53, "PBEsol": 2.36}, "Si 2p binding energy from the valence edge of 4H-SiC, eV": {"HSE06": 101.69, "r²SCAN": 102.14, "PBEsol": 102.17}, "standard_deviation_of_their_initial_state_shifts_in_PBEsol_eV": 0.17, "slope_of_the_layer's_initial_state_shifts_along_z_in_PBEsol_eV_per_nm": -0.17, "part of the line that is screening by the other layers, in the continuum model, eV": -0.17}], "the_same_atoms_in_the_clean_stack": [{"atom": "Si149", "place": "0.8 Å into the 4H-SiC from interface 1", "bonds_angstrom": {"H162": 1.476, "C136": 1.823, "C156": 1.875, "C150": 1.915}, "iao_charge": 0.92, "Si 2p shift, eV": {"HSE06": -0.33, "r²SCAN": -0.31, "PBEsol": -0.3}, "parts_of_PBEsol's_shift_eV": {"initial_state": -0.54, "final_state": 0.24}}, {"atom": "C156", "place": "0.7 Å into the 4H-SiC from interface 1", "bonds_angstrom": {"O206": 1.454, "Si149": 1.875, "Si155": 1.899, "Si137": 1.921}, "iao_charge": -0.59, "C 1s shift, eV": {"HSE06": 1.62, "r²SCAN": 1.63, "PBEsol": 1.58}, "parts_of_PBEsol's_shift_eV": {"initial_state": 1.28, "final_state": 0.3}}], "with_the_defect": [{"charge": "+2", "net_spin_moment_mu_B": 0, "place": "at interface 1", "new_bonds_angstrom": {"Si149–F248": 1.57, "Si155–O206": 1.69, "Si181–O213": 1.75}, "broken_bonds_angstrom": {"Si155–C156": 2.52, "Si181–O206": 3.99}, "atoms_with_a_hole": [{"atom": "F248", "which": "added", "place": "0.7 Å into the amorphous SiO₂ from interface 1", "bonds_angstrom": {"Si149": 1.574}, "iao_charge": -0.5}, {"atom": "Si149", "which": "bonded to the added F", "place": "0.7 Å into the 4H-SiC from interface 1", "bonds_angstrom": {"F248": 1.574, "C150": 1.832, "C136": 1.843, "C156": 1.884}, "iao_charge": 1.37}, {"atom": "C156", "which": "2.2 Å from the defect's centre", "place": "0.9 Å into the 4H-SiC from interface 1", "bonds_angstrom": {"O206": 1.271, "Si149": 1.884, "Si137": 1.898}, "bond_angles_degrees": [115, 121, 122], "iao_charge": -0.09}], "near_atoms_angstrom": {"Si149": [0.25, 0.31, -0.68], "F248": [-0.25, -0.31, 0.68], "C156": [2.05, -0.23, -0.85], "C150": [0.31, 2.14, -0.65], "C136": [-0.51, -0.47, -2.17], "O206": [2.42, -1.13, -0.04], "Si181": [1.4, 2.64, 0.75], "O205": [-3.01, -0.1, 0.74], "Si129": [-2.3, 0.18, -2.14], "C154": [0.44, -3.17, -0.63], "Si145": [-1.45, 2.84, -0.69], "Si135": [-0.51, -2.39, -2.17], "O218": [0.95, 2.28, 2.21], "O241": [-0.17, -3.28, 0.67], "C148": [-3.27, -0.51, -0.63], "Si131": [1.26, 2.64, -2.3], "C130": [-2.27, 2.08, -2.2], "Si117": [0.35, 0.14, -3.78], "Si137": [3.08, 0.2, -2.38]}, "PBEsol's initial-state changes of the near atoms' lines, with no hole, eV": {"Si149 2p": 1.91, "C156 1s": 2.79, "C150 1s": 1.05, "C136 1s": 1.6, "O206 1s": 2.77, "Si181 2p": 1.63, "O205 1s": 0.66, "Si129 2p": 0.94, "C154 1s": 1.45, "Si145 2p": 0.69, "Si135 2p": 1.19, "O218 1s": 1.19, "O241 1s": 1.07, "C148 1s": 0.68, "Si131 2p": 0.98, "C130 1s": 0.75, "Si117 2p": 0.98, "Si137 2p": 0.76}}, {"charge": "+1", "net_spin_moment_mu_B": 1, "hirshfeld_spins_in_dft's_HSE06": {"C156": 0.53, "O206": 0.15}, "place": "at interface 1", "new_bonds_angstrom": {"Si149–F248": 1.58, "Si155–O206": 1.63, "Si181–O213": 1.76}, "broken_bonds_angstrom": {"Si155–C156": 2.41, "Si181–O206": 4.0}, "atoms_with_a_hole": [{"atom": "F248", "which": "added", "place": "0.6 Å into the amorphous SiO₂ from interface 1", "bonds_angstrom": {"Si149": 1.582}, "iao_charge": -0.51, "F 1s binding energy from the valence edge of 4H-SiC, eV": {"HSE06": 684.65, "r²SCAN": 685.21, "PBEsol": 685.3}}, {"atom": "Si149", "which": "bonded to the added F", "place": "0.7 Å into the 4H-SiC from interface 1", "bonds_angstrom": {"F248": 1.582, "C156": 1.828, "C136": 1.853, "C150": 1.868}, "iao_charge": 1.36, "Si 2p shift, eV": {"HSE06": 1.15, "r²SCAN": 1.14}, "change_eV": {"HSE06": 1.48, "r²SCAN": 1.45}}, {"atom": "C156", "which": "2.2 Å from the defect's centre", "place": "0.8 Å into the 4H-SiC from interface 1", "bonds_angstrom": {"O206": 1.358, "Si149": 1.828, "Si137": 1.84}, "bond_angles_degrees": [119, 119, 121], "iao_charge": -0.43}], "near_atoms_angstrom": {"F248": [-0.3, -0.28, 0.67], "Si149": [0.3, 0.28, -0.68], "C156": [2.05, -0.22, -0.79], "C150": [0.29, 2.15, -0.64], "C136": [-0.56, -0.41, -2.16], "O206": [2.54, -1.11, 0.11], "Si181": [1.38, 2.67, 0.75], "O205": [-3.02, -0.05, 0.76], "Si129": [-2.33, 0.23, -2.12], "C154": [0.42, -3.1, -0.61], "Si135": [-0.54, -2.32, -2.14], "Si145": [-1.46, 2.87, -0.67], "O241": [-0.21, -3.24, 0.7], "O218": [0.92, 2.32, 2.22], "C148": [-3.3, -0.46, -0.61], "Si155": [2.21, -2.6, -0.48], "Si131": [1.24, 2.68, -2.27], "Si117": [0.33, 0.18, -3.75], "Si137": [3.02, 0.22, -2.3]}, "PBEsol's initial-state changes of the near atoms' lines, with no hole, eV": {"Si149 2p": 1.11, "C156 1s": 0.45, "C150 1s": 0.56, "C136 1s": 0.86, "O206 1s": 0.96, "Si181 2p": 1.23, "O205 1s": 0.28, "Si129 2p": 0.45, "C154 1s": 1.02, "Si135 2p": 0.77, "Si145 2p": 0.35, "O241 1s": 0.66, "O218 1s": 0.87, "C148 1s": 0.31, "Si155 2p": 0.81, "Si131 2p": 0.58, "Si117 2p": 0.54, "Si137 2p": 0.09}}, {"charge": "0", "net_spin_moment_mu_B": 0, "place": "0.2 Å into the 4H-SiC from interface 1", "new_bonds_angstrom": {"Si149–F248": 1.59}, "atoms_with_a_hole": [{"atom": "F248", "which": "added", "place": "0.5 Å into the amorphous SiO₂ from interface 1", "bonds_angstrom": {"Si149": 1.587}, "iao_charge": -0.52, "F 1s binding energy from the valence edge of 4H-SiC, eV": {"HSE06": 683.94, "r²SCAN": 684.52, "PBEsol": 684.66}}, {"atom": "Si149", "which": "bonded to the added F", "place": "0.8 Å into the 4H-SiC from interface 1", "bonds_angstrom": {"F248": 1.587, "C136": 1.807, "C156": 1.86, "C150": 1.889}, "iao_charge": 1.36, "Si 2p shift, eV": {"HSE06": 0.53, "r²SCAN": 0.54, "PBEsol": 0.48}, "parts_of_PBEsol's_shift_eV": {"initial_state": 0.09, "final_state": 0.39}, "change_eV": {"HSE06": 0.86, "r²SCAN": 0.85, "PBEsol": 0.78}, "parts_of_PBEsol's_change_eV": {"initial_state": 0.62, "final_state": 0.16}}, {"atom": "C156", "which": "2.2 Å from the defect's centre", "place": "0.7 Å into the 4H-SiC from interface 1", "bonds_angstrom": {"O206": 1.452, "Si149": 1.86, "Si155": 1.904, "Si137": 1.921}, "iao_charge": -0.61, "C 1s shift, eV": {"HSE06": 1.67, "r²SCAN": 1.68, "PBEsol": 1.61}, "parts_of_PBEsol's_shift_eV": {"initial_state": 1.28, "final_state": 0.33}, "change_eV": {"HSE06": 0.05, "r²SCAN": 0.04, "PBEsol": 0.04}, "parts_of_PBEsol's_change_eV": {"initial_state": 0.0, "final_state": 0.04}}], "near_atoms_angstrom": {"Si149": [0.37, 0.26, -0.65], "F248": [-0.37, -0.26, 0.65], "C136": [-0.49, -0.33, -2.12], "C156": [2.13, -0.32, -0.5], "C150": [0.5, 2.13, -0.47], "O206": [2.28, 0.34, 0.79], "Si181": [1.78, 1.92, 0.94], "Si129": [-2.22, 0.36, -1.98], "C154": [0.49, -2.92, -0.56], "Si135": [-0.46, -2.21, -2.05], "O205": [-2.94, 0.09, 0.93], "O241": [-0.15, -3.0, 0.75], "Si155": [2.22, -2.22, -0.48], "C148": [-3.19, -0.32, -0.46], "Si145": [-1.24, 2.96, -0.46], "O218": [1.15, 2.23, 2.37], "Si117": [0.44, 0.31, -3.61], "Si137": [3.11, 0.32, -2.03], "Si131": [1.38, 2.8, -2.05]}, "PBEsol's initial-state changes of the near atoms' lines, with no hole, eV": {"Si149 2p": 0.62, "C136 1s": 0.09, "C156 1s": 0.0, "C150 1s": 0.02, "O206 1s": -0.04, "Si181 2p": 0.02, "Si129 2p": 0.03, "C154 1s": 0.0, "Si135 2p": 0.03, "O205 1s": -0.11, "O241 1s": -0.05, "Si155 2p": 0.03, "C148 1s": -0.03, "Si145 2p": 0.03, "O218 1s": -0.01, "Si117 2p": 0.07, "Si137 2p": 0.0, "Si131 2p": 0.03}}], "agreement_of_the_functionals_on_the_changes": {"margin": 0.1, "all methods": {"on_each_atom's_sign": {"agree": 2, "disagree": 0, "too_close_to_tell": 1}, "on_each_pair's_order": {"agree": 3, "disagree": 0}}, "r²SCAN against HSE06": {"on_each_atom's_sign": {"agree": 2, "disagree": 0, "too_close_to_tell": 1}, "on_each_pair's_order": {"agree": 3, "disagree": 0}, "mean_difference": -0.0167, "mean_absolute_difference_as_percent_of_the_mean_size": 2.1, "mean_absolute_difference_in_changes_between_atoms_as_percent_of_their_mean_size": 1.4}, "PBEsol against HSE06": {"on_each_atom's_sign": {"agree": 1, "disagree": 0, "too_close_to_tell": 1}, "on_each_pair's_order": {"agree": 1, "disagree": 0}, "mean_difference": -0.045, "mean_absolute_difference_as_percent_of_the_mean_size": 9.9, "mean_absolute_difference_in_changes_between_atoms_as_percent_of_their_mean_size": 8.6}}, "median minutes for one hole on 32 CPUs, with each functional starting from the last one's orbitals": {"PBEsol": 2.9, "r²SCAN": 3.6, "HSE06": 14.8}, "run_times": ["single points of the ground state in VASP, in PBEsol, then r²SCAN, then HSE06, 4 runs (247 atoms): 1,082 to 2,696 s each on 32 vCPUs (AMD EPYC).", "single points with a core hole in VASP, in PBEsol, then r²SCAN, then HSE06, 14 runs (247 atoms): 991 to 4,279 s each on 32 vCPUs (AMD EPYC, Intel Xeon).", "single points with a core hole in VASP, in PBEsol, then r²SCAN, 2 runs (247 atoms): 780 to 941 s each on 32 vCPUs (AMD EPYC)."]}